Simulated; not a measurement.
{"formula": "CaY3In4", "space_group": "R-3m", "property": "plasma frequency and Fermi velocity", "method": {"name": "r²SCAN", "program": "The DFT code and BoltzTraP2 26.3.1", "known_error": "In our tests on 28 metals, its plasma frequencies missed the measured ones by 13% in the median and were mostly too high, most of all in the magnets Fe and FeSn, at 1.7 and 2.6 times the measured."}, "notes": ["BoltzTraP2 interpolated the bands from 1794 irreducible k-points. The sums over the Fermi surface are at 300 K, without spin–orbit coupling. The plasma frequency is Drude's, unscreened. All electrons are taken to have one mean free path λ, which isn't calculated. Correlations that make electrons heavier are left out."], "structure": {"cell": {"a": 5.331, "c": 26.16}, "sites": [["Ca", "3a", 0, 0, 0], ["Y", "3b", 0, 0, 0.5], ["Y", "6c", 0, 0, 0.2517], ["In", "6c", 0, 0, 0.1259], ["In", "6c", 0, 0, 0.376]], "relaxed_in": "r²SCAN", "starting_structure": "a calculated one from the Alexandria database"}, "values": {"plasma_frequency_eV": 3.5, "rms_fermi_velocity_1e5_m_per_s": 4.86, "resistivity_times_mean_free_path_1e-16_ohm_m2": 22.8, "lowest_plasma_frequency_eV": 3.44, "highest_plasma_frequency_eV": 3.61, "resistivity_times_mean_free_path_along_best_axis_1e-16_ohm_m2": 20.3, "resistivity_times_mean_free_path_along_worst_axis_1e-16_ohm_m2": 24.2}, "ground_state": {"method": "r²SCAN", "program": "dft", "energy_above_hull_meV_per_atom": 19, "magnetic_order": "none"}, "notes_on_the_results": {"notes": ["The plasma frequency is 3.44 eV in the ab plane and 3.61 along c, with a root mean square of 3.50. On their own k-mesh, these sums have 0.53 states per eV and atom at the Fermi level.", "The resistivity times λ is 24.2 × 10⁻¹⁶ Ω m² in the ab plane and 20.3 along c, with a harmonic mean of 22.8."]}, "run_times": {"this_property": ["r²SCAN single point with band energies (8 atoms, 242 k-points, bands at 48 k-points): 16 s on 4 vCPUs (AMD EPYC).", "r²SCAN single point with band energies, 8 runs (8 atoms, 242 k-points): from 10 s (bands at 132 k-points) to 33 s (bands at 1,794 k-points) on 16 vCPUs, summing to 2.4 min.", "BoltzTraP2, band interpolation and Boltzmann transport, 5 runs (8 atoms, 6 bands): from 5 s (48 irreducible k-points) to 20 s (1,794 irreducible k-points) on 4 vCPUs (AMD EPYC), summing to 45 s.", "Together these used 42 vCPU-minutes."]}}